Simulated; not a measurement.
{"material": "amorphous Al₅₃Hf₃₆Si₁₁ oxide", "family": "amorphous high-κ oxides", "design": {"base": "Al", "second": "Hf", "second_percent": 36, "third": "Si", "third_percent": 11, "fourth": null, "fourth_percent": 0, "nitrogen": 0}, "nominal_atomic_percent": {"Al": 19.38, "Hf": 13.16, "O": 63.44, "Si": 4.02}, "method": "One cell of this glass, which learned potentials quenched from the melt and DFT then relaxed. One cell's values scatter about the glass's. Springs kept the hot anions from pairing. So fast a quench leaves more disorder than a real glass has, and the composition may really crystallise or unmix. VASP then calculated the cells in r²SCAN+rVV10 at one k-point, without spin. A cell counts as relaxed if no force is over 0.15 eV/Å. A learned potential proposes how the ions follow a strain or a field, and directions in which it slides are pinned. That can leave one cell's modulus a fifth too high. The moduli are Voigt's averages, an upper bound. Neighbours are counted within 1.32 times the cation's usual distance to its three nearest anions, and their means are over the cations. The mean bond length averages each kind of bond's median. The formation energy is from the elements' crystals and molecules, whose runs had their own cutoff and k-meshes, with no correction. The electrons' responses are plain r²SCAN's. The spectrum is of independent electrons on a finer mesh, with the empty bands raised by HSE06's shift. Tauc's line is fitted where α is 30,000 to 200,000 per cm, and no gap is given where it ends well below the cells' lowest transitions. The index is at 633 nm, from ε∞ in a finite field, with that spectrum's dispersion.", "check_against_measurements": {"summary": "Against measurements on dense films and bulk glasses of oxides and oxynitrides, this method's mean error, and its root-mean-square error in a change, were: density 1% low and 5% (45 cases); Young's modulus 18% low and 21% (29 cases); index 1% high and 3% (34 cases); dielectric constant κ 3% low and 37% (76 cases); Tauc gap 13% low and 23% (31 cases, and 1 with no value). Over amorphous materials of all sorts, they were 1% high and 2% for 50 bond lengths, and 1% high and 13% for 53 coordination numbers. No formation energy or thermal conductivity was compared.", "properties": {"density": {"bar": "met", "least_change_taken_as_resolved": "12%"}, "Young's modulus": {"bar": "missed, with an error in a change of 21% (23% among films), against a bar of 11% and 64% for predicting no change", "least_change_taken_as_resolved": "26%"}, "refractive index": {"bar": "missed, with an error in a change of 4.1% among films, against a bar of 3.5% and 19% for predicting no change", "least_change_taken_as_resolved": "7%"}, "dielectric constant κ": {"bar": "missed, with an error in a change of 37% (45% among films), against a bar of 15% and 90% for predicting no change", "least_change_taken_as_resolved": "57%"}, "Tauc gap": {"bar": "missed, with an error in a change of 23%, against a bar of 9% and 39% for predicting no change", "least_change_taken_as_resolved": "26%"}, "mean bond length": {"bar": "missed, with an error in a change of 2.7% among films, against a bar of 2% and 22% for predicting no change", "least_change_taken_as_resolved": "4%"}, "mean coordination number": {"bar": "missed, with an error in a change of 13% (15% among films), against a bar of 10% and 69% for predicting no change", "least_change_taken_as_resolved": "17%"}}}, "atoms_in_the_cell": {"Al": 20, "Hf": 13, "O": 64, "Si": 4}, "density_g_per_cm3": 5.26, "youngs_modulus_gpa": 124.426, "mean_coordination": 4.946, "mean_bond_length_angstrom": 1.898, "formation_energy_ev_per_atom": -3.361, "static_dielectric_constant": 10.273, "refractive_index": 1.768, "tauc_gap_ev": 5.992, "bulk_modulus_gpa": 103.465, "shear_modulus_gpa": 47.872, "electronic_dielectric_constant": 3.064, "hse06_gap_between_levels_at_gamma_ev": 5.558, "failures": [], "structure_from_the_learned_potential": {"cubic_cell_side_angstrom": 10.807, "positions_angstrom": {"Al": [[7.321, 7.75, 1.207], [0.626, 10.423, 1.154], [2.176, 9.387, 9.601], [2.451, 3.596, 8.239], [9.647, 6.74, 2.581], [9.073, 5.906, 5.324], [0.773, 8.953, 7.041], [6.392, 0.554, 7.705], [7.644, 3.494, 6.644], [0.202, 2.676, 0.57], [8.483, 8.165, 7.532], [8.546, 2.366, 9.198], [6.722, 1.822, 3.924], [4.327, 5.806, 4.606], [6.492, 6.376, 6.93], [6.66, 6.818, 3.64], [3.151, 0.462, 7.85], [7.954, 2.72, 1.024], [10.302, 4.301, 8.506], [1.871, 7.665, 1.666]], "Hf": [[5.068, 5.854, 1.273], [9.466, 3.582, 3.387], [0.85, 2.43, 5.983], [2.97, 6.844, 7.769], [5.576, 8.305, 9.084], [4.476, 2.61, 5.885], [8.377, 10.284, 10.202], [2.437, 5.063, 0.177], [2.531, 3.601, 3.21], [5.741, 3.742, 9.233], [1.433, 6.943, 4.729], [3.211, 1.683, 0.145], [10.313, 7.452, 10.177]], "O": [[3.099, 0.156, 9.631], [4.926, 2.2, 10.228], [0.687, 8.613, 8.984], [3.04, 10.632, 4.228], [8.555, 4.194, 5.191], [1.094, 1.16, 0.478], [2.152, 9.916, 7.531], [6.97, 6.121, 1.959], [2.336, 5.36, 8.878], [4.607, 5.012, 10.255], [0.778, 10.423, 2.872], [1.192, 7.261, 6.848], [6.926, 2.174, 8.218], [8.458, 6.591, 6.779], [2.245, 1.898, 7.466], [4.882, 6.565, 3.157], [9.056, 3.342, 7.704], [7.428, 3.714, 10.425], [3.315, 6.597, 5.795], [0.844, 3.918, 7.365], [3.798, 4.231, 1.676], [9.048, 7.472, 1.065], [6.734, 8.466, 2.91], [8.063, 1.367, 10.705], [3.234, 1.579, 2.212], [7.421, 2.935, 2.738], [7.194, 9.659, 0.945], [9.628, 2.481, 1.651], [7.674, 0.076, 6.565], [9.201, 0.628, 8.571], [8.622, 8.413, 9.265], [8.476, 6.864, 3.966], [0.972, 6.521, 0.418], [4.41, 4.058, 4.524], [0.47, 3.075, 4.085], [10.073, 5.907, 9.066], [1.051, 9.086, 5.178], [6.052, 7.425, 10.792], [6.067, 6.246, 5.237], [3.541, 8.334, 9.12], [0.427, 7.384, 2.839], [4.973, 10.406, 2.266], [6.737, 8.171, 7.394], [6.679, 4.691, 7.525], [10.734, 5.755, 4.997], [1.808, 9.184, 0.584], [4.154, 3.635, 7.624], [3.31, 6.786, 0.987], [2.548, 8.348, 3.232], [2.324, 3.154, 9.957], [6.6, 2.502, 5.575], [9.752, 9.348, 6.948], [4.994, 6.652, 7.946], [7.313, 0.295, 3.295], [5.009, 1.443, 4.097], [9.673, 5.048, 2.289], [10.194, 3.125, 9.87], [2.629, 2.404, 5.002], [1.33, 3.774, 1.434], [10.276, 1.009, 6.145], [4.727, 0.75, 7.097], [6.394, 10.192, 9.057], [10.02, 9.858, 0.324], [2.421, 5.461, 3.742]], "Si": [[4.027, 0.552, 3.191], [6.556, 10.002, 2.434], [9.215, 0.141, 6.995], [1.786, 9.66, 3.847]]}}, "structure_relaxed_by_dft": {"cubic_cell_side_angstrom": 10.806, "positions_angstrom": {"Al": [[7.318, 7.749, 1.21], [0.615, 10.418, 1.148], [2.179, 9.387, 9.598], [2.441, 3.598, 8.244], [9.647, 6.738, 2.584], [9.077, 5.888, 5.327], [0.77, 8.946, 7.043], [6.385, 0.56, 7.701], [7.643, 3.489, 6.646], [0.213, 2.683, 0.562], [8.488, 8.147, 7.536], [8.547, 2.369, 9.197], [6.722, 1.829, 3.922], [4.314, 5.805, 4.589], [6.486, 6.379, 6.926], [6.661, 6.81, 3.641], [3.143, 0.466, 7.845], [7.965, 2.741, 1.018], [10.299, 4.318, 8.502], [1.876, 7.665, 1.668]], "Hf": [[5.073, 5.852, 1.275], [9.481, 3.594, 3.377], [0.852, 2.439, 5.988], [2.965, 6.853, 7.767], [5.572, 8.301, 9.08], [4.489, 2.621, 5.879], [8.359, 10.286, 10.197], [2.446, 5.068, 0.178], [2.536, 3.591, 3.212], [5.734, 3.747, 9.222], [1.436, 6.935, 4.729], [3.199, 1.686, 0.145], [10.309, 7.462, 10.197]], "O": [[3.087, 0.162, 9.628], [4.908, 2.198, 10.195], [0.7, 8.591, 8.982], [3.03, 10.632, 4.231], [8.557, 4.176, 5.187], [1.094, 1.158, 0.476], [2.154, 9.907, 7.528], [6.978, 6.117, 1.959], [2.341, 5.365, 8.882], [4.605, 5.013, 10.251], [0.768, 10.415, 2.867], [1.181, 7.249, 6.837], [6.93, 2.179, 8.212], [8.459, 6.574, 6.779], [2.22, 1.897, 7.479], [4.884, 6.574, 3.15], [9.055, 3.354, 7.705], [7.427, 3.723, 10.412], [3.317, 6.591, 5.8], [0.849, 3.937, 7.362], [3.808, 4.226, 1.675], [9.046, 7.481, 1.079], [6.744, 8.462, 2.919], [8.07, 1.378, 10.707], [3.243, 1.583, 2.217], [7.425, 2.939, 2.733], [7.194, 9.663, 0.949], [9.641, 2.486, 1.65], [7.671, 0.078, 6.563], [9.193, 0.631, 8.573], [8.611, 8.411, 9.27], [8.478, 6.841, 3.968], [0.978, 6.53, 0.421], [4.429, 4.057, 4.512], [0.485, 3.074, 4.083], [10.058, 5.92, 9.073], [1.04, 9.083, 5.185], [6.046, 7.437, 10.795], [6.059, 6.246, 5.233], [3.543, 8.333, 9.124], [0.43, 7.382, 2.84], [4.971, 10.394, 2.274], [6.741, 8.163, 7.396], [6.668, 4.689, 7.511], [10.732, 5.728, 4.967], [1.81, 9.185, 0.584], [4.139, 3.632, 7.625], [3.311, 6.785, 0.999], [2.545, 8.341, 3.245], [2.305, 3.154, 9.957], [6.608, 2.497, 5.577], [9.751, 9.344, 6.965], [4.993, 6.646, 7.955], [7.317, 0.302, 3.298], [5.011, 1.441, 4.101], [9.682, 5.051, 2.259], [10.196, 3.134, 9.865], [2.64, 2.409, 5.015], [1.346, 3.766, 1.435], [10.276, 1.013, 6.145], [4.721, 0.762, 7.096], [6.389, 10.194, 9.054], [10.019, 9.841, 0.303], [2.439, 5.46, 3.746]], "Si": [[4.025, 0.547, 3.199], [6.562, 9.997, 2.443], [9.215, 0.138, 6.993], [1.774, 9.657, 3.852]]}}, "run_times": ["melt and quench on the learned potential PET-MAD-S 1.6 (with VASP's single points, to correct its pressure), 6 runs (96 to 104 atoms): 4,868 to 7,175 s each on 4 vCPUs (AMD EPYC, Intel Xeon).", "r²SCAN+rVV10 relaxation in VASP, 6 runs (96 to 104 atoms): 299 to 1,200 s each on 16 vCPUs (AMD EPYC).", "r²SCAN response to a field in VASP, 4 runs (96 to 104 atoms): 1,121 to 1,854 s each on 16 vCPUs (AMD EPYC).", "r²SCAN+rVV10 force constants in VASP, 4 runs (96 to 104 atoms): 415 to 844 s each on 16 vCPUs (AMD EPYC, Intel Xeon).", "r²SCAN+rVV10 elastic constants in VASP, 6 runs (96 to 104 atoms): 853 to 1,736 s each on 16 vCPUs (AMD EPYC, Intel Xeon).", "HSE06 levels in VASP, 4 runs (96 to 104 atoms): 128 to 243 s each on 16 vCPUs (AMD EPYC, Intel Xeon).", "r²SCAN optical spectrum in VASP, 4 runs (96 to 104 atoms): 355 to 767 s each on 16 vCPUs (AMD EPYC, Intel Xeon)."]}